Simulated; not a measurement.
{"formula": "C14H13IN2O3", "space_group": "P-1", "property": "relaxed structure and formation energy", "method": {"name": "r²SCAN+rVV10", "program": "dft", "known_error": "On molecular and organic crystals with hydrogen in our tests, none with a Hubbard U, it put 14 formation energies 0.1 eV per atom below their measured enthalpies, and made volumes 5% too small, on average. Its competing phases and elements may have used any of our builds. Put on one zero, their energies agreed within 0.13 meV per atom in nine of ten, but about one magnetic run in fifty ended in another state."}, "notes": ["The values with spin–orbit coupling rest on a further run, with no atom moved. All the others leave it out.", "The hull is built from a list of measured and predicted phases of these elements, in the same method. Most of those were relaxed by a learned potential and then loosely by DFT, which in a few left the potential's cell as it was.", "The formation energy leaves out zero-point energy, which matters with so much hydrogen.", "The cohesive energy is relative to free atoms, and not to free molecules.", "An organic compound can lie far above the hull and still keep, since its bonds change only over high barriers.", "The groups are judged by their atoms' distances, and leave out bonds to metals.", "A label such as C1 counts that element's sites, in the structure's order.", "The formation energy is relative to graphite, H₂ molecules, O₂ molecules, N₂ molecules and solid I₂.", "Our list of phases has no other structure of this formula, so none was compared.", "In a crystal of molecules, the gap in r²SCAN+rVV10 was typically 35 to 45% narrower than by G₀W₀ in our tests."], "structure": {"cell": {"a": 7.761, "b": 9.486, "c": 10.046, "alpha": 114.08, "beta": 91.57, "gamma": 97.04}, "sites": [["C", "2i", 0.0042, 0.2819, 0.2837], ["C", "2i", 0.0614, 0.321, 0.4282], ["C", "2i", 0.1364, 0.7705, 0.1393], ["C", "2i", 0.1213, 0.2577, 0.1772], ["C", "2i", 0.1438, 0.9167, 0.2582], ["C", "2i", 0.2191, 0.9424, 0.3944], ["C", "2i", 0.2151, 0.6542, 0.1607], ["C", "2i", 0.1949, 0.3656, 0.7083], ["C", "2i", 0.2397, 0.3381, 0.4662], ["C", "2i", 0.288, 0.8229, 0.4152], ["C", "2i", 0.289, 0.6792, 0.2961], ["C", "2i", 0.3, 0.2789, 0.216], ["C", "2i", 0.3586, 0.3213, 0.3602], ["C", "2i", 0.3436, 0.9749, 0.6717], ["H", "2i", 0.0324, 0.663, 0.4911], ["H", "2i", 0.0907, 1.0099, 0.2444], ["H", "2i", 0.1337, 0.7352, 0.7493], ["H", "2i", 0.1246, 0.466, 0.7451], ["H", "2i", 0.1026, 0.2574, 0.6649], ["H", "2i", 0.2239, 0.056, 0.484], ["H", "2i", 0.2117, 0.5422, 0.0686], ["H", "2i", 0.2079, 0.9928, 0.6861], ["H", "2i", 0.2776, 0.3703, 0.7997], ["H", "2i", 0.348, 0.5896, 0.3133], ["H", "2i", 0.3975, 0.9577, 0.7641], ["H", "2i", 0.4194, 0.0765, 0.6651], ["H", "2i", 0.496, 0.3391, 0.3935], ["O", "2i", 0.1157, 0.0883, 0.9349], ["O", "2i", 0.3108, 0.369, 0.6009], ["O", "2i", 0.3562, 0.8354, 0.5451], ["N", "2i", 0.0612, 0.7235, -0.0026], ["N", "2i", 0.054, 0.2019, 0.0262], ["I", "2i", 0.4906, 0.266, 0.0688]], "relaxed_in": "r²SCAN+rVV10", "before_relaxation": {"source": "a measured one from the Crystallography Open Database", "space_group": "P-1", "cell": {"a": 8.046, "b": 9.777, "c": 10.002, "alpha": 112.31, "beta": 91.34, "gamma": 95.16}, "sites": [["C", "2i", 0.0122, 0.2777, 0.2814], ["C", "2i", 0.0684, 0.3183, 0.4235], ["C", "2i", 0.1268, 0.7691, 0.1421], ["C", "2i", 0.1279, 0.2555, 0.1753], ["C", "2i", 0.1303, 0.9084, 0.2594], ["C", "2i", 0.208, 0.9321, 0.3913], ["C", "2i", 0.2088, 0.659, 0.1656], ["C", "2i", 0.2103, 0.3785, 0.7079], ["C", "2i", 0.2409, 0.3404, 0.46], ["C", "2i", 0.2816, 0.8205, 0.4152], ["C", "2i", 0.2848, 0.6832, 0.2976], ["C", "2i", 0.2961, 0.2794, 0.2115], ["C", "2i", 0.3538, 0.3237, 0.355], ["C", "2i", 0.3572, 0.9687, 0.6636], ["H", "2i", 0.0075, 0.669, 0.5051], ["H", "2i", 0.0794, 0.9848, 0.2468], ["H", "2i", 0.1018, 0.7349, 0.7438], ["H", "2i", 0.1292, 0.4479, 0.7202], ["H", "2i", 0.1539, 0.2805, 0.6834], ["H", "2i", 0.2111, 0.0251, 0.4659], ["H", "2i", 0.2116, 0.5675, 0.0899], ["H", "2i", 0.2447, 0.9906, 0.6852], ["H", "2i", 0.2779, 0.4064, 0.7964], ["H", "2i", 0.3391, 0.6084, 0.3101], ["H", "2i", 0.4132, 0.9607, 0.7457], ["H", "2i", 0.4156, 0.0471, 0.6418], ["H", "2i", 0.468, 0.3421, 0.3801], ["O", "2i", 0.1197, 0.0888, 0.934], ["O", "2i", 0.3113, 0.3794, 0.5974], ["O", "2i", 0.3545, 0.8313, 0.5415], ["N", "2i", 0.0528, 0.7239, 0.0014], ["N", "2i", 0.0611, 0.204, 0.0256], ["I", "2i", 0.4796, 0.2653, 0.0595]]}}, "values": {"formation_energy_eV_per_atom": -0.067, "energy_above_hull_meV_per_atom": 361, "cohesive_energy_eV_per_atom": 4.85, "band_gap_eV": 2.38, "gap_is_direct": false, "least_direct_gap_eV": 2.41, "density_g_per_cm3": 1.91, "volume_Å3_per_atom": 10.12, "magnetic_order": "none", "formation_energy_with_spin_orbit_eV_per_atom": -0.067, "band_gap_with_spin_orbit_eV": 2.38, "least_direct_gap_with_spin_orbit_eV": 2.4, "covalent_groups_of_non_metals_per_formula_unit": {"C14H13IN2O3": 1}, "dimensions_of_bonding": 0, "is_polar": false, "nearest_neighbours_Å": {"C–H": 1.08, "O–N": 1.26, "N–N": 1.28, "C–O": 1.35, "C–C": 1.38, "C–N": 1.39, "C–I": 2.1}, "neighbours": {"C1, C2, C5, C6, C7, C11 and C13": "1 H at 1.08 Å and 2 C at 1.38 to 1.41 Å (C–C–C 119 to 121°)", "C3 and C4": "1 N at 1.39 to 1.44 Å and 2 C at 1.39 to 1.41 Å", "C8 and C14": "3 H at 1.09 Å and 1 O at 1.43 Å", "C9 and C10": "1 O at 1.35 Å and 2 C at 1.40 Å", "C12": "2 C at 1.38 and 1.40 Å (120° apart) and 1 I at 2.10 Å", "H1, H2, H3, H4, H5, H6, H7, H8, H9, H10, H11, H12 and H13": "1 C at 1.08 to 1.09 Å", "O1": "1 N at 1.26 Å", "O2 and O3": "2 C at 1.35 to 1.43 Å (118° apart)", "N1": "1 N at 1.28 Å and 1 C at 1.39 Å (N–N–C 119°)", "N2": "1 O at 1.26 Å, 1 N at 1.28 Å (O–N–N 128°) and 1 C at 1.44 Å", "I": "1 C at 2.10 Å"}, "lowest_mixture_of_other_formulas": [{"formula": "C", "share_of_atoms": 0.424}, {"formula": "NH3·H2O", "space_group": "Pbca", "share_of_atoms": 0.212, "formation_energy_eV_per_atom": -0.675}, {"formula": "H2O", "space_group": "R-3", "share_of_atoms": 0.182, "formation_energy_eV_per_atom": -1.067, "structure_is_from": "the Materials Project"}, {"formula": "NH4I", "space_group": "P4/nmm", "share_of_atoms": 0.182, "formation_energy_eV_per_atom": -0.499, "structure_is_from": "the Materials Project"}], "energy_above_that_mixture_meV_per_atom": 361}, "measured": ["Measured at an unlisted temperature: a = 8.046 Å, b = 9.777 Å, c = 10.002 Å, α = 112.31°, β = 91.34° and γ = 95.16° (Sun et al., Organic & biomolecular chemistry, 2015; COD 7154795). The relaxed volume is 7.7% smaller. In the measured cell, the relaxed fractional coordinates put every atom but H within 0.17 Å of its measured place, and every H within 0.46 Å. A measured place of H is often rough, above all where it was found with X-rays, which hardly see H and put it too near the atom that it is bonded to."], "notes_on_the_results": {"notes": ["DFT reaches this structure both by itself and after a learned potential has taken the relaxation's first steps. No distortion of lower symmetry was looked for, except any that an order of spins or orbitals brings, so the crystal may be unstable against one.", "Its volume ends 8% smaller than in the measured structure from which it began. The calculation leaves out thermal and zero-point expansion.", "The strongest bonds, judged by their lengths, form separate C₁₄H₁₃O₃N₂I groups, and the shortest contact between those is H–H at 2.35 Å. Between atoms other than H it is O–O at 2.99 Å.", "No moments survive from a start with parallel spins.", "The band gap is indirect, from the zone-boundary point k = (0.5, 0, −0.5) to the zone-boundary point k = (0.5, 0, 0). The least direct gap lies at the zone-boundary point k = (0.5, 0, −0.5). Here k is in the reciprocal axes of the conventional cell."]}, "run_times": {"relaxation_and_ground_state": ["The learned potential PET-MAD, first guess at the structure, which DFT may not use (66 atoms): 29 s on 4 vCPUs (Intel Xeon).", "r²SCAN+rVV10 single point, 3 runs (66 atoms): from 7 s (12 k-points) to 17 s (18 k-points, spin-polarised) on 16 vCPUs (AMD EPYC), summing to 40 s.", "r²SCAN+rVV10 relaxation, 5 runs (66 atoms): from 13 s (18 k-points, 2 steps) to 38 s (18 k-points, 13 steps) on 16 vCPUs, summing to 2.3 min.", "r²SCAN+rVV10 single point with band energies, 2 runs (66 atoms, 18 k-points): 38 s (bands at 45 k-points) and 57 s (bands at 78 k-points) on 16 vCPUs (Intel Xeon).", "r²SCAN+rVV10+SOC single point with band energies (66 atoms, 12 k-points, bands at 14 k-points): 32 s on 16 vCPUs (Intel Xeon).", "Together these used 84 vCPU-minutes."]}}